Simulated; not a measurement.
{"material": "amorphous Hf₂Pr₂O₇ on GaN", "family": "amorphous insulators on GaN and silicon carbide", "design": {"channel": "GaN", "host": "Pr", "guest": "Hf", "share": 0.5, "nitrogen": 0}, "what": "one periodic stack of amorphous Hf₂Pr₂O₇ and GaN(0001), with two interfaces", "formula": "Ga120Hf18Pr18H18N120O72", "method": "Quenched from the melt with the learned potential PET-MAD, and partly relaxed in r²SCAN (our DFT code) with the channel's inner planes held. The barriers use this stack's line-up, HSE06 edges for the channel, and dielectric-dependent PBE0 edges for the vibrating glass. The channel is two mirrored halves, whose backs are capped with hydrogen and face each other across a gap.", "check_against_measurements": {"summary": "Barriers for holes were compared with 18 photoemission values from three groups, mostly of simple oxides on GaN. A change of insulator within one group's values was 0.63 eV off, against 1.03 eV for predicting no change, but among the metal oxides alone it was hardly better than predicting no change. Barriers for electrons failed the same check (1.6 eV off, no better than no change), and oxynitrides, the interface's own dipole and the other properties are unchecked.", "properties": {"barrier for holes": {"bar": "missed, with an error in a change of 0.63 eV, where 0.5 was allowed and predicting no change gives 1.03", "least_change_taken_as_resolved": "0.65 eV"}}, "failed": {"barrier for electrons": "an error in a change of 1.63 eV, against a bar of 0.50 and 1.60 for predicting no change"}}, "known_limit": "Against 12 measured cases on GaN and SiC, ten of this method's conduction edges were within about 0.8 eV, as often high as low. MgO's was about 3 eV too low, and that of an oxide of Al and Ti 1.5 eV too high. So a change in the barrier for electrons between insulators was no better than predicting none. Where our DFT code holds a lanthanide's 4f shell in the core, it uses pslibrary's PAW files with an added f projector. That projector was set by agreement with VASP, so a repeat in VASP isn't wholly independent.", "caveats": ["The learned potential treated Pr as La. DFT has Pr with its 4f shell in the core, so the edges leave out any 4f levels.", "By our own rule, a cell is partly crystallised if its cations' strongest Bragg peak is over half a perfect crystal's. Glassy ones have 0.15 to 0.4 of it, and some lie between.", "The hybrid's gaps of these glasses can miss those of real films by about 2 eV either way. Silica's is 9.9 eV against a measured 8.9 (Afanas'ev and Stesmans, 2000), and MgO's barriers on GaN are 2.3 eV for holes and 0.1 for electrons, against a measured 1.2 and 2.8 (Supardan and colleagues, 2019)."], "against_photoemission": "This very pair wasn't compared. In the check's HfO₂ on GaN, the barrier for holes is 0.31 eV above the median of 2 series of measurements (whose values span 1.3 eV). This design may miss by another amount.", "quench_ps": 13.8, "partly_crystallised": false, "strongest_bragg_peak_of_the_cations": 0.485, "barriers_ev": {"electrons": 1.767, "holes": 0.549}, "r2scan_gap_at_one_k_point_ev": 2.14, "largest_force_left_ev_angstrom": 0.108, "structure_from_learned_potential": {"lattice_angstrom": [[9.567, 5.524, 0.0], [-9.567, 5.524, 0.0], [0.0, 0.0, 45.955]], "sites_fractional": [["Ga", 0.9969, 0.4992, 0.6125], ["Ga", 0.1657, 0.8312, 0.6115], ["Ga", 0.9978, 0.9962, 0.6113], ["Ga", 0.1672, 0.3299, 0.6127], ["Ga", 0.3381, 0.6638, 0.612], ["Ga", 0.3321, 0.1619, 0.6017], ["Ga", 0.5012, 0.4968, 0.612], ["Ga", 0.668, 0.8363, 0.6071], ["Ga", 0.4984, 0.9943, 0.6108], ["Ga", 0.6594, 0.3186, 0.6116], ["Ga", 0.8313, 0.6643, 0.6017], ["Ga", 0.8343, 0.1614, 0.613], ["N", 0.1683, 0.6639, 0.5981], ["N", 0.3335, 0.996, 0.5954], ["N", 0.1644, 0.1618, 0.5963], ["N", 0.3348, 0.4956, 0.5975], ["N", 0.4979, 0.8302, 0.5956], ["N", 0.4999, 0.3313, 0.5967], ["N", 0.6635, 0.6635, 0.5954], ["N", 0.8372, 0.0012, 0.5956], ["N", 0.6677, 0.1601, 0.5967], ["N", 0.8253, 0.4925, 0.597], ["N", 0.9991, 0.8313, 0.596], ["N", 0.9994, 0.3315, 0.5984], ["Ga", 0.1672, 0.6657, 0.5551], ["Ga", 0.3338, 0.9975, 0.5529], ["Ga", 0.1643, 0.1667, 0.5533], ["Ga", 0.3331, 0.4995, 0.5548], ["Ga", 0.4986, 0.8326, 0.5536], ["Ga", 0.5023, 0.3355, 0.5533], ["Ga", 0.6644, 0.6662, 0.5526], ["Ga", 0.8344, 0.0017, 0.5537], ["Ga", 0.6674, 0.1652, 0.5545], ["Ga", 0.8329, 0.4968, 0.5535], ["Ga", 0.0022, 0.8355, 0.5531], ["Ga", 0.9995, 0.3327, 0.5553], ["N", 0.0, 0.5, 0.5401], ["N", 0.1667, 0.8333, 0.5401], ["N", 0.0, 0.0, 0.5401], ["N", 0.1667, 0.3333, 0.5401], ["N", 0.3333, 0.6667, 0.5401], ["N", 0.3333, 0.1667, 0.5401], ["N", 0.5, 0.5, 0.5401], ["N", 0.6667, 0.8333, 0.5401], ["N", 0.5, 0.0, 0.5401], ["N", 0.6667, 0.3333, 0.5401], ["N", 0.8333, 0.6667, 0.5401], ["N", 0.8333, 0.1667, 0.5401], ["Ga", 0.0, 0.5, 0.4975], ["Ga", 0.1667, 0.8333, 0.4975], ["Ga", 0.0, 0.0, 0.4975], ["Ga", 0.1667, 0.3333, 0.4975], ["Ga", 0.3333, 0.6667, 0.4975], ["Ga", 0.3333, 0.1667, 0.4975], ["Ga", 0.5, 0.5, 0.4975], ["Ga", 0.6667, 0.8333, 0.4975], ["Ga", 0.5, 0.0, 0.4975], ["Ga", 0.6667, 0.3333, 0.4975], ["Ga", 0.8333, 0.6667, 0.4975], ["Ga", 0.8333, 0.1667, 0.4975], ["N", 0.1667, 0.6667, 0.4836], ["N", 0.3333, 1.0, 0.4836], ["N", 0.1667, 0.1667, 0.4836], ["N", 0.3333, 0.5, 0.4836], ["N", 0.5, 0.8333, 0.4836], ["N", 0.5, 0.3333, 0.4836], ["N", 0.6667, 0.6667, 0.4836], ["N", 0.8333, 1.0, 0.4836], ["N", 0.6667, 0.1667, 0.4836], ["N", 0.8333, 0.5, 0.4836], ["N", 0.0, 0.8333, 0.4836], ["N", 1.0, 0.3333, 0.4836], ["Ga", 0.1667, 0.6667, 0.441], ["Ga", 0.3333, 1.0, 0.441], ["Ga", 0.1667, 0.1667, 0.441], ["Ga", 0.3333, 0.5, 0.441], ["Ga", 0.5, 0.8333, 0.441], ["Ga", 0.5, 0.3333, 0.441], ["Ga", 0.6667, 0.6667, 0.441], ["Ga", 0.8333, 1.0, 0.441], ["Ga", 0.6667, 0.1667, 0.441], ["Ga", 0.8333, 0.5, 0.441], ["Ga", 0.0, 0.8333, 0.441], ["Ga", 1.0, 0.3333, 0.441], ["N", 0.0, 0.5, 0.4271], ["N", 0.1667, 0.8333, 0.4271], ["N", 0.0, 0.0, 0.4271], ["N", 0.1667, 0.3333, 0.4271], ["N", 0.3333, 0.6667, 0.4271], ["N", 0.3333, 0.1667, 0.4271], ["N", 0.5, 0.5, 0.4271], ["N", 0.6667, 0.8333, 0.4271], ["N", 0.5, 0.0, 0.4271], ["N", 0.6667, 0.3333, 0.4271], ["N", 0.8333, 0.6667, 0.4271], ["N", 0.8333, 0.1667, 0.4271], ["Ga", 0.0, 0.5, 0.3845], ["Ga", 0.1667, 0.8333, 0.3845], ["Ga", 0.0, 0.0, 0.3845], ["Ga", 0.1667, 0.3333, 0.3845], ["Ga", 0.3333, 0.6667, 0.3845], ["Ga", 0.3333, 0.1667, 0.3845], ["Ga", 0.5, 0.5, 0.3845], ["Ga", 0.6667, 0.8333, 0.3845], ["Ga", 0.5, 0.0, 0.3845], ["Ga", 0.6667, 0.3333, 0.3845], ["Ga", 0.8333, 0.6667, 0.3845], ["Ga", 0.8333, 0.1667, 0.3845], ["N", 0.1667, 0.6667, 0.3706], ["N", 0.3333, 1.0, 0.3706], ["N", 0.1667, 0.1667, 0.3706], ["N", 0.3333, 0.5, 0.3706], ["N", 0.5, 0.8333, 0.3706], ["N", 0.5, 0.3333, 0.3706], ["N", 0.6667, 0.6667, 0.3706], ["N", 0.8333, 1.0, 0.3706], ["N", 0.6667, 0.1667, 0.3706], ["N", 0.8333, 0.5, 0.3706], ["N", 0.0, 0.8333, 0.3706], ["N", 1.0, 0.3333, 0.3706], ["H", 0.3333, 1.0, 0.3484], ["H", 0.1667, 0.1667, 0.3484], ["H", 0.3333, 0.5, 0.3484], ["H", 0.5, 0.8333, 0.3484], ["H", 0.6667, 0.6667, 0.3484], ["H", 0.6667, 0.1667, 0.3484], ["H", 0.8333, 0.5, 0.3484], ["H", 0.0, 0.8333, 0.3484], ["H", 1.0, 0.3333, 0.3484], ["Ga", 0.0027, 0.5046, 0.0022], ["Ga", 0.1691, 0.8506, 0.0011], ["Ga", 0.9851, 0.9921, 0.0026], ["Ga", 0.1669, 0.3297, 0.9992], ["Ga", 0.3308, 0.6644, 0.9991], ["Ga", 0.3471, 0.1736, 0.0057], ["Ga", 0.4976, 0.4998, 0.9974], ["Ga", 0.6637, 0.8329, 0.9982], ["Ga", 0.5007, 0.9966, 0.0002], ["Ga", 0.6714, 0.3366, 0.9993], ["Ga", 0.8382, 0.6684, 0.0003], ["Ga", 0.8334, 0.1697, 0.9984], ["N", 0.1696, 0.6772, 0.0128], ["N", 0.3406, 0.003, 0.0158], ["N", 0.1648, 0.1598, 0.0133], ["N", 0.3306, 0.4976, 0.0133], ["N", 0.4983, 0.8293, 0.0136], ["N", 0.5105, 0.3442, 0.015], ["N", 0.667, 0.668, 0.0121], ["N", 0.8249, 0.001, 0.014], ["N", 0.6669, 0.1667, 0.0132], ["N", 0.8344, 0.5009, 0.0147], ["N", 0.9979, 0.8352, 0.0158], ["N", 0.0019, 0.3331, 0.0133], ["Ga", 0.1679, 0.6686, 0.0561], ["Ga", 0.3344, 0.9992, 0.0577], ["Ga", 0.1658, 0.1658, 0.0566], ["Ga", 0.3335, 0.4998, 0.0559], ["Ga", 0.5001, 0.8326, 0.0562], ["Ga", 0.5033, 0.3369, 0.0571], ["Ga", 0.6664, 0.6669, 0.0554], ["Ga", 0.8311, 1.0, 0.0567], ["Ga", 0.6667, 0.1669, 0.056], ["Ga", 0.8329, 0.5, 0.0568], ["Ga", 0.9996, 0.8331, 0.0575], ["Ga", 0.0002, 0.3326, 0.0562], ["N", 0.0, 0.5, 0.0704], ["N", 0.1667, 0.8333, 0.0704], ["N", 0.0, 0.0, 0.0704], ["N", 0.1667, 0.3333, 0.0704], ["N", 0.3333, 0.6667, 0.0704], ["N", 0.3333, 0.1667, 0.0704], ["N", 0.5, 0.5, 0.0704], ["N", 0.6667, 0.8333, 0.0704], ["N", 0.5, 0.0, 0.0704], ["N", 0.6667, 0.3333, 0.0704], ["N", 0.8333, 0.6667, 0.0704], ["N", 0.8333, 0.1667, 0.0704], ["Ga", 0.0, 0.5, 0.113], ["Ga", 0.1667, 0.8333, 0.113], ["Ga", 0.0, 0.0, 0.113], ["Ga", 0.1667, 0.3333, 0.113], ["Ga", 0.3333, 0.6667, 0.113], ["Ga", 0.3333, 0.1667, 0.113], ["Ga", 0.5, 0.5, 0.113], ["Ga", 0.6667, 0.8333, 0.113], ["Ga", 0.5, 0.0, 0.113], ["Ga", 0.6667, 0.3333, 0.113], ["Ga", 0.8333, 0.6667, 0.113], ["Ga", 0.8333, 0.1667, 0.113], ["N", 0.1667, 0.6667, 0.127], ["N", 0.3333, 1.0, 0.127], ["N", 0.1667, 0.1667, 0.127], ["N", 0.3333, 0.5, 0.127], ["N", 0.5, 0.8333, 0.127], ["N", 0.5, 0.3333, 0.127], ["N", 0.6667, 0.6667, 0.127], ["N", 0.8333, 1.0, 0.127], ["N", 0.6667, 0.1667, 0.127], ["N", 0.8333, 0.5, 0.127], ["N", 0.0, 0.8333, 0.127], ["N", 1.0, 0.3333, 0.127], ["Ga", 0.1667, 0.6667, 0.1695], ["Ga", 0.3333, 1.0, 0.1695], ["Ga", 0.1667, 0.1667, 0.1695], ["Ga", 0.3333, 0.5, 0.1695], ["Ga", 0.5, 0.8333, 0.1695], ["Ga", 0.5, 0.3333, 0.1695], ["Ga", 0.6667, 0.6667, 0.1695], ["Ga", 0.8333, 1.0, 0.1695], ["Ga", 0.6667, 0.1667, 0.1695], ["Ga", 0.8333, 0.5, 0.1695], ["Ga", 0.0, 0.8333, 0.1695], ["Ga", 1.0, 0.3333, 0.1695], ["N", 0.0, 0.5, 0.1835], ["N", 0.1667, 0.8333, 0.1835], ["N", 0.0, 0.0, 0.1835], ["N", 0.1667, 0.3333, 0.1835], ["N", 0.3333, 0.6667, 0.1835], ["N", 0.3333, 0.1667, 0.1835], ["N", 0.5, 0.5, 0.1835], ["N", 0.6667, 0.8333, 0.1835], ["N", 0.5, 0.0, 0.1835], ["N", 0.6667, 0.3333, 0.1835], ["N", 0.8333, 0.6667, 0.1835], ["N", 0.8333, 0.1667, 0.1835], ["Ga", 0.0, 0.5, 0.2261], ["Ga", 0.1667, 0.8333, 0.2261], ["Ga", 0.0, 0.0, 0.2261], ["Ga", 0.1667, 0.3333, 0.2261], ["Ga", 0.3333, 0.6667, 0.2261], ["Ga", 0.3333, 0.1667, 0.2261], ["Ga", 0.5, 0.5, 0.2261], ["Ga", 0.6667, 0.8333, 0.2261], ["Ga", 0.5, 0.0, 0.2261], ["Ga", 0.6667, 0.3333, 0.2261], ["Ga", 0.8333, 0.6667, 0.2261], ["Ga", 0.8333, 0.1667, 0.2261], ["N", 0.1667, 0.6667, 0.24], ["N", 0.3333, 1.0, 0.24], ["N", 0.1667, 0.1667, 0.24], ["N", 0.3333, 0.5, 0.24], ["N", 0.5, 0.8333, 0.24], ["N", 0.5, 0.3333, 0.24], ["N", 0.6667, 0.6667, 0.24], ["N", 0.8333, 1.0, 0.24], ["N", 0.6667, 0.1667, 0.24], ["N", 0.8333, 0.5, 0.24], ["N", 0.0, 0.8333, 0.24], ["N", 1.0, 0.3333, 0.24], ["H", 0.3333, 1.0, 0.2622], ["H", 0.1667, 0.1667, 0.2622], ["H", 0.3333, 0.5, 0.2622], ["H", 0.5, 0.8333, 0.2622], ["H", 0.6667, 0.6667, 0.2622], ["H", 0.6667, 0.1667, 0.2622], ["H", 0.8333, 0.5, 0.2622], ["H", 0.0, 0.8333, 0.2622], ["H", 1.0, 0.3333, 0.2622], ["O", 0.0439, 0.8019, 0.8875], ["Hf", 0.5444, 0.6756, 0.6717], ["O", 0.7057, 0.0734, 0.7692], ["Pr", 0.0754, 0.7135, 0.9338], ["O", 0.7934, 0.3047, 0.6958], ["O", 0.2354, 0.3565, 0.7694], ["O", 0.4556, 0.6478, 0.7759], ["Hf", 0.3628, 0.2292, 0.8683], ["O", 0.994, 0.0012, 0.6509], ["O", 0.6445, 0.9811, 0.905], ["O", 0.8158, 0.6612, 0.811], ["O", 0.9236, 0.9089, 0.8488], ["O", 0.9673, 0.5034, 0.6511], ["O", 0.6799, 0.8374, 0.6464], ["Hf", 0.6408, 0.1194, 0.6769], ["O", 0.0506, 0.4251, 0.9115], ["O", 0.7411, 0.2607, 0.8972], ["O", 0.3687, 0.1943, 0.9658], ["Pr", 0.4411, 0.4345, 0.737], ["O", 0.8203, 0.1352, 0.6535], ["O", 0.1765, 0.2946, 0.9595], ["O", 0.5008, 0.6772, 0.9079], ["O", 0.3078, 0.7966, 0.9105], ["Hf", 0.6475, 0.6739, 0.7939], ["O", 0.1581, 0.9751, 0.7643], ["O", 0.0897, 0.5058, 0.7996], ["Hf", 0.7201, 0.426, 0.8784], ["O", 0.004, 0.5081, 0.9624], ["O", 0.6009, 0.272, 0.8467], ["Pr", 0.2999, 0.4619, 0.9236], ["O", 0.5508, 0.4612, 0.784], ["O", 0.5244, 0.0885, 0.7132], ["O", 0.7296, 0.6151, 0.8739], ["O", 0.2189, 0.1117, 0.9119], ["O", 0.8936, 0.5137, 0.8504], ["O", 0.8375, 0.1791, 0.9565], ["Pr", 0.201, 0.1407, 0.683], ["Pr", 0.312, 0.4777, 0.8166], ["Hf", 0.9444, 0.5601, 0.8015], ["O", 0.3541, 0.2045, 0.722], ["O", 0.1935, 0.0457, 0.8576], ["Pr", 0.1267, 0.0206, 0.8101], ["O", 0.9671, 0.1271, 0.8993], ["Hf", 0.172, 0.1077, 0.9526], ["O", 0.0839, 0.7669, 0.8247], ["O", 0.6658, 0.9577, 0.6966], ["O", 0.6646, 0.4481, 0.7209], ["O", 0.6291, 0.2816, 0.6508], ["Hf", 0.833, 0.9537, 0.6782], ["Pr", 0.0284, 0.3543, 0.8669], ["O", 0.6897, 0.3288, 0.959], ["Pr", 0.9558, 0.8115, 0.7365], ["Hf", 0.8201, 0.0131, 0.9311], ["O", 0.3637, 0.2573, 0.824], ["Hf", 0.9141, 0.7167, 0.8514], ["O", 0.4912, 0.5024, 0.9575], ["O", 0.703, 0.8664, 0.8125], ["O", 0.7484, 0.7794, 0.7575], ["O", 0.7612, 0.3815, 0.7925], ["Pr", 0.1843, 0.5925, 0.7522], ["O", 0.1911, 0.3151, 0.7115], ["O", 0.4366, 0.0784, 0.8824], ["Hf", 0.7997, 0.0625, 0.8037], ["O", 0.5095, 0.9037, 0.8506], ["Pr", 0.6383, 0.7873, 0.8647], ["O", 0.5256, 0.3568, 0.8977], ["Pr", 0.2793, 0.8057, 0.682], ["O", 0.1719, 0.3105, 0.6515], ["O", 0.4896, 0.9767, 0.9599], ["O", 0.1688, 0.8617, 0.6495], ["O", 0.2575, 0.3338, 0.8728], ["O", 0.8444, 0.5171, 0.9141], ["Hf", 0.554, 0.3051, 0.8042], ["O", 0.3337, 0.658, 0.9586], ["O", 0.8719, 0.6876, 0.9613], ["O", 0.4681, 0.6413, 0.7114], ["O", 0.7937, 0.1527, 0.8415], ["O", 0.4861, 0.9844, 0.6504], ["Pr", 0.724, 0.2816, 0.7439], ["O", 0.8369, 0.8616, 0.908], ["Hf", 0.0695, 0.2223, 0.7466], ["Pr", 0.2678, 0.7939, 0.8611], ["O", 0.1675, 0.9164, 0.963], ["O", 0.4797, 0.1615, 0.774], ["O", 0.5299, 0.6084, 0.8327], ["O", 0.9909, 0.6373, 0.7613], ["O", 0.663, 0.8481, 0.9568], ["Pr", 0.6925, 0.6272, 0.9308], ["O", 0.9872, 0.1111, 0.7882], ["O", 0.2217, 0.5678, 0.8548], ["O", 0.133, 0.5939, 0.7049], ["O", 0.3765, 0.6692, 0.6517], ["O", 0.9771, 0.3278, 0.7409], ["Pr", 0.5702, 0.8529, 0.7432], ["O", 0.3446, 0.8399, 0.7415], ["O", 0.9635, 0.0058, 0.9612], ["O", 0.9757, 0.0436, 0.7133], ["Hf", 0.6161, 0.0927, 0.8683], ["Pr", 0.4947, 0.1575, 0.9318], ["Hf", 0.0304, 0.9894, 0.8867], ["O", 0.5456, 0.5158, 0.6518], ["Hf", 0.8684, 0.3633, 0.9356], ["O", 0.1854, 0.9318, 0.7083], ["Pr", 0.7558, 0.4892, 0.6775], ["Hf", 0.4714, 0.8162, 0.9334], ["O", 0.768, 0.7544, 0.6898], ["Pr", 0.0372, 0.3792, 0.6827], ["Hf", 0.3387, 0.0304, 0.7399]]}, "structure_after_r2scan": {"lattice_angstrom": [[9.567, 5.524, 0.0], [-9.567, 5.524, 0.0], [0.0, 0.0, 45.955]], "sites_fractional": [["Ga", 0.9972, 0.5008, 0.6133], ["Ga", 0.168, 0.833, 0.6124], ["Ga", 0.9994, 0.9973, 0.6119], ["Ga", 0.1676, 0.3312, 0.6137], ["Ga", 0.3389, 0.6652, 0.6125], ["Ga", 0.333, 0.1621, 0.6029], ["Ga", 0.5023, 0.4972, 0.612], ["Ga", 0.6694, 0.8375, 0.6078], ["Ga", 0.4999, 0.9955, 0.6116], ["Ga", 0.6611, 0.3201, 0.6118], ["Ga", 0.8326, 0.6653, 0.6025], ["Ga", 0.8357, 0.163, 0.6136], ["N", 0.169, 0.6649, 0.5984], ["N", 0.3358, 0.9974, 0.5956], ["N", 0.1658, 0.1634, 0.5968], ["N", 0.3359, 0.4967, 0.5979], ["N", 0.4993, 0.8313, 0.5959], ["N", 0.5006, 0.3319, 0.5968], ["N", 0.6647, 0.6648, 0.5957], ["N", 0.8384, 0.0021, 0.596], ["N", 0.6688, 0.1608, 0.597], ["N", 0.8262, 0.4935, 0.5968], ["N", 0.0007, 0.8322, 0.5964], ["N", 0.0003, 0.3332, 0.5987], ["Ga", 0.1673, 0.6659, 0.5555], ["Ga", 0.3341, 0.9978, 0.5533], ["Ga", 0.1647, 0.167, 0.5538], ["Ga", 0.333, 0.4996, 0.5552], ["Ga", 0.4988, 0.833, 0.5541], ["Ga", 0.502, 0.3352, 0.5536], ["Ga", 0.6647, 0.6665, 0.5531], ["Ga", 0.8344, 0.0018, 0.5542], ["Ga", 0.6675, 0.1651, 0.5548], ["Ga", 0.8329, 0.497, 0.5537], ["Ga", 0.0024, 0.8357, 0.5536], ["Ga", 0.9996, 0.3329, 0.5558], ["N", 0.0, 0.5, 0.5401], ["N", 0.1667, 0.8333, 0.5401], ["N", 0.0, 0.0, 0.5401], ["N", 0.1667, 0.3333, 0.5401], ["N", 0.3333, 0.6667, 0.5401], ["N", 0.3333, 0.1667, 0.5401], ["N", 0.5, 0.5, 0.5401], ["N", 0.6667, 0.8333, 0.5401], ["N", 0.5, 0.0, 0.5401], ["N", 0.6667, 0.3333, 0.5401], ["N", 0.8333, 0.6667, 0.5401], ["N", 0.8333, 0.1667, 0.5401], ["Ga", 0.0, 0.5, 0.4975], ["Ga", 0.1667, 0.8333, 0.4975], ["Ga", 0.0, 0.0, 0.4975], ["Ga", 0.1667, 0.3333, 0.4975], ["Ga", 0.3333, 0.6667, 0.4975], ["Ga", 0.3333, 0.1667, 0.4975], ["Ga", 0.5, 0.5, 0.4975], ["Ga", 0.6667, 0.8333, 0.4975], ["Ga", 0.5, 0.0, 0.4975], ["Ga", 0.6667, 0.3333, 0.4975], ["Ga", 0.8333, 0.6667, 0.4975], ["Ga", 0.8333, 0.1667, 0.4975], ["N", 0.1667, 0.6667, 0.4836], ["N", 0.3333, 1.0, 0.4836], ["N", 0.1667, 0.1667, 0.4836], ["N", 0.3333, 0.5, 0.4836], ["N", 0.5, 0.8333, 0.4836], ["N", 0.5, 0.3333, 0.4836], ["N", 0.6667, 0.6667, 0.4836], ["N", 0.8333, 1.0, 0.4836], ["N", 0.6667, 0.1667, 0.4836], ["N", 0.8333, 0.5, 0.4836], ["N", 0.0, 0.8333, 0.4836], ["N", 1.0, 0.3333, 0.4836], ["Ga", 0.1667, 0.6667, 0.441], ["Ga", 0.3333, 1.0, 0.441], ["Ga", 0.1667, 0.1667, 0.441], ["Ga", 0.3333, 0.5, 0.441], ["Ga", 0.5, 0.8333, 0.441], ["Ga", 0.5, 0.3333, 0.441], ["Ga", 0.6667, 0.6667, 0.441], ["Ga", 0.8333, 1.0, 0.441], ["Ga", 0.6667, 0.1667, 0.441], ["Ga", 0.8333, 0.5, 0.441], ["Ga", 0.0, 0.8333, 0.441], ["Ga", 1.0, 0.3333, 0.441], ["N", 0.0, 0.5, 0.4271], ["N", 0.1667, 0.8333, 0.4271], ["N", 0.0, 0.0, 0.4271], ["N", 0.1667, 0.3333, 0.4271], ["N", 0.3333, 0.6667, 0.4271], ["N", 0.3333, 0.1667, 0.4271], ["N", 0.5, 0.5, 0.4271], ["N", 0.6667, 0.8333, 0.4271], ["N", 0.5, 0.0, 0.4271], ["N", 0.6667, 0.3333, 0.4271], ["N", 0.8333, 0.6667, 0.4271], ["N", 0.8333, 0.1667, 0.4271], ["Ga", 0.0, 0.5, 0.3845], ["Ga", 0.1667, 0.8333, 0.3845], ["Ga", 0.0, 0.0, 0.3845], ["Ga", 0.1667, 0.3333, 0.3845], ["Ga", 0.3333, 0.6667, 0.3845], ["Ga", 0.3333, 0.1667, 0.3845], ["Ga", 0.5, 0.5, 0.3845], ["Ga", 0.6667, 0.8333, 0.3845], ["Ga", 0.5, 0.0, 0.3845], ["Ga", 0.6667, 0.3333, 0.3845], ["Ga", 0.8333, 0.6667, 0.3845], ["Ga", 0.8333, 0.1667, 0.3845], ["N", 0.1667, 0.6667, 0.3706], ["N", 0.3333, 1.0, 0.3706], ["N", 0.1667, 0.1667, 0.3706], ["N", 0.3333, 0.5, 0.3706], ["N", 0.5, 0.8333, 0.3706], ["N", 0.5, 0.3333, 0.3706], ["N", 0.6667, 0.6667, 0.3706], ["N", 0.8333, 1.0, 0.3706], ["N", 0.6667, 0.1667, 0.3706], ["N", 0.8333, 0.5, 0.3706], ["N", 0.0, 0.8333, 0.3706], ["N", 1.0, 0.3333, 0.3706], ["H", 0.3333, 1.0, 0.3484], ["H", 0.1667, 0.1667, 0.3484], ["H", 0.3333, 0.5, 0.3484], ["H", 0.5, 0.8333, 0.3484], ["H", 0.6667, 0.6667, 0.3484], ["H", 0.6667, 0.1667, 0.3484], ["H", 0.8333, 0.5, 0.3484], ["H", 0.0, 0.8333, 0.3484], ["H", 1.0, 0.3333, 0.3484], ["Ga", 0.0013, 0.5075, 0.0019], ["Ga", 0.1673, 0.853, 0.0004], ["Ga", 0.9838, 0.9939, 0.0018], ["Ga", 0.1665, 0.3328, 0.9991], ["Ga", 0.3299, 0.667, 0.9988], ["Ga", 0.3452, 0.1752, 0.0052], ["Ga", 0.4964, 0.5023, 0.9968], ["Ga", 0.6622, 0.8352, 0.998], ["Ga", 0.4994, 0.9997, 0.9996], ["Ga", 0.6699, 0.3385, 0.9992], ["Ga", 0.8352, 0.6703, 0.9996], ["Ga", 0.8324, 0.1723, 0.9984], ["N", 0.1688, 0.6796, 0.0127], ["N", 0.3389, 0.0047, 0.0155], ["N", 0.1636, 0.1625, 0.0133], ["N", 0.33, 0.5003, 0.0132], ["N", 0.4971, 0.8323, 0.0134], ["N", 0.5088, 0.3459, 0.0147], ["N", 0.665, 0.6702, 0.0122], ["N", 0.8243, 0.0033, 0.0139], ["N", 0.6659, 0.1686, 0.0132], ["N", 0.8328, 0.5031, 0.0146], ["N", 0.9963, 0.8369, 0.0155], ["N", 0.0012, 0.336, 0.0131], ["Ga", 0.1679, 0.6691, 0.0559], ["Ga", 0.3342, 0.9995, 0.0573], ["Ga", 0.1654, 0.166, 0.0564], ["Ga", 0.3335, 0.5002, 0.0558], ["Ga", 0.4999, 0.8331, 0.0559], ["Ga", 0.5033, 0.3372, 0.0568], ["Ga", 0.6661, 0.6671, 0.0552], ["Ga", 0.8309, 0.0002, 0.0564], ["Ga", 0.6665, 0.1669, 0.0558], ["Ga", 0.8326, 0.5005, 0.0566], ["Ga", 0.9992, 0.8331, 0.0571], ["Ga", 0.0, 0.3331, 0.056], ["N", 0.0, 0.5, 0.0704], ["N", 0.1667, 0.8333, 0.0704], ["N", 0.0, 0.0, 0.0704], ["N", 0.1667, 0.3333, 0.0704], ["N", 0.3333, 0.6667, 0.0704], ["N", 0.3333, 0.1667, 0.0704], ["N", 0.5, 0.5, 0.0704], ["N", 0.6667, 0.8333, 0.0704], ["N", 0.5, 0.0, 0.0704], ["N", 0.6667, 0.3333, 0.0704], ["N", 0.8333, 0.6667, 0.0704], ["N", 0.8333, 0.1667, 0.0704], ["Ga", 0.0, 0.5, 0.113], ["Ga", 0.1667, 0.8333, 0.113], ["Ga", 0.0, 0.0, 0.113], ["Ga", 0.1667, 0.3333, 0.113], ["Ga", 0.3333, 0.6667, 0.113], ["Ga", 0.3333, 0.1667, 0.113], ["Ga", 0.5, 0.5, 0.113], ["Ga", 0.6667, 0.8333, 0.113], ["Ga", 0.5, 0.0, 0.113], ["Ga", 0.6667, 0.3333, 0.113], ["Ga", 0.8333, 0.6667, 0.113], ["Ga", 0.8333, 0.1667, 0.113], ["N", 0.1667, 0.6667, 0.127], ["N", 0.3333, 1.0, 0.127], ["N", 0.1667, 0.1667, 0.127], ["N", 0.3333, 0.5, 0.127], ["N", 0.5, 0.8333, 0.127], ["N", 0.5, 0.3333, 0.127], ["N", 0.6667, 0.6667, 0.127], ["N", 0.8333, 1.0, 0.127], ["N", 0.6667, 0.1667, 0.127], ["N", 0.8333, 0.5, 0.127], ["N", 0.0, 0.8333, 0.127], ["N", 1.0, 0.3333, 0.127], ["Ga", 0.1667, 0.6667, 0.1695], ["Ga", 0.3333, 1.0, 0.1695], ["Ga", 0.1667, 0.1667, 0.1695], ["Ga", 0.3333, 0.5, 0.1695], ["Ga", 0.5, 0.8333, 0.1695], ["Ga", 0.5, 0.3333, 0.1695], ["Ga", 0.6667, 0.6667, 0.1695], ["Ga", 0.8333, 1.0, 0.1695], ["Ga", 0.6667, 0.1667, 0.1695], ["Ga", 0.8333, 0.5, 0.1695], ["Ga", 0.0, 0.8333, 0.1695], ["Ga", 1.0, 0.3333, 0.1695], ["N", 0.0, 0.5, 0.1835], ["N", 0.1667, 0.8333, 0.1835], ["N", 0.0, 0.0, 0.1835], ["N", 0.1667, 0.3333, 0.1835], ["N", 0.3333, 0.6667, 0.1835], ["N", 0.3333, 0.1667, 0.1835], ["N", 0.5, 0.5, 0.1835], ["N", 0.6667, 0.8333, 0.1835], ["N", 0.5, 0.0, 0.1835], ["N", 0.6667, 0.3333, 0.1835], ["N", 0.8333, 0.6667, 0.1835], ["N", 0.8333, 0.1667, 0.1835], ["Ga", 0.0, 0.5, 0.2261], ["Ga", 0.1667, 0.8333, 0.2261], ["Ga", 0.0, 0.0, 0.2261], ["Ga", 0.1667, 0.3333, 0.2261], ["Ga", 0.3333, 0.6667, 0.2261], ["Ga", 0.3333, 0.1667, 0.2261], ["Ga", 0.5, 0.5, 0.2261], ["Ga", 0.6667, 0.8333, 0.2261], ["Ga", 0.5, 0.0, 0.2261], ["Ga", 0.6667, 0.3333, 0.2261], ["Ga", 0.8333, 0.6667, 0.2261], ["Ga", 0.8333, 0.1667, 0.2261], ["N", 0.1667, 0.6667, 0.24], ["N", 0.3333, 1.0, 0.24], ["N", 0.1667, 0.1667, 0.24], ["N", 0.3333, 0.5, 0.24], ["N", 0.5, 0.8333, 0.24], ["N", 0.5, 0.3333, 0.24], ["N", 0.6667, 0.6667, 0.24], ["N", 0.8333, 1.0, 0.24], ["N", 0.6667, 0.1667, 0.24], ["N", 0.8333, 0.5, 0.24], ["N", 0.0, 0.8333, 0.24], ["N", 1.0, 0.3333, 0.24], ["H", 0.3333, 1.0, 0.2622], ["H", 0.1667, 0.1667, 0.2622], ["H", 0.3333, 0.5, 0.2622], ["H", 0.5, 0.8333, 0.2622], ["H", 0.6667, 0.6667, 0.2622], ["H", 0.6667, 0.1667, 0.2622], ["H", 0.8333, 0.5, 0.2622], ["H", 0.0, 0.8333, 0.2622], ["H", 1.0, 0.3333, 0.2622], ["O", 0.0393, 0.8109, 0.8879], ["Hf", 0.5431, 0.6753, 0.6716], ["O", 0.7095, 0.0811, 0.7695], ["Pr", 0.0661, 0.7175, 0.9329], ["O", 0.7953, 0.3104, 0.696], ["O", 0.2326, 0.3788, 0.7695], ["O", 0.4564, 0.66, 0.7759], ["Hf", 0.3552, 0.2381, 0.8685], ["O", 0.9941, 0.0018, 0.6513], ["O", 0.6405, 0.9883, 0.9053], ["O", 0.8166, 0.6699, 0.8105], ["O", 0.9197, 0.9166, 0.8489], ["O", 0.9634, 0.5071, 0.6515], ["O", 0.6807, 0.8382, 0.6471], ["Hf", 0.6466, 0.1247, 0.6774], ["O", 0.0503, 0.4361, 0.9118], ["O", 0.7346, 0.2664, 0.8978], ["O", 0.3653, 0.1936, 0.9655], ["Pr", 0.4419, 0.4426, 0.7376], ["O", 0.8234, 0.1395, 0.6539], ["O", 0.1785, 0.3021, 0.9595], ["O", 0.4987, 0.6845, 0.9076], ["O", 0.2992, 0.7992, 0.911], ["Hf", 0.6472, 0.6836, 0.7942], ["O", 0.1606, 0.9753, 0.7652], ["O", 0.0888, 0.5116, 0.801], ["Hf", 0.7179, 0.4333, 0.8778], ["O", 0.9988, 0.5153, 0.9624], ["O", 0.6056, 0.28, 0.8458], ["Pr", 0.2936, 0.4719, 0.9227], ["O", 0.547, 0.4696, 0.7843], ["O", 0.5265, 0.0927, 0.7134], ["O", 0.7285, 0.6223, 0.8736], ["O", 0.2207, 0.1297, 0.9111], ["O", 0.8945, 0.5222, 0.8508], ["O", 0.8375, 0.1862, 0.9567], ["Pr", 0.1926, 0.1427, 0.685], ["Pr", 0.313, 0.4871, 0.8179], ["Hf", 0.9469, 0.5696, 0.8005], ["O", 0.352, 0.2091, 0.7235], ["O", 0.1906, 0.0524, 0.8582], ["Pr", 0.1248, 0.0274, 0.8104], ["O", 0.9632, 0.1336, 0.8999], ["Hf", 0.1714, 0.1156, 0.9517], ["O", 0.0855, 0.7794, 0.825], ["O", 0.6719, 0.9633, 0.6973], ["O", 0.6596, 0.4496, 0.7223], ["O", 0.6304, 0.2839, 0.6507], ["Hf", 0.8352, 0.9526, 0.6791], ["Pr", 0.026, 0.3713, 0.8657], ["O", 0.687, 0.3311, 0.9591], ["Pr", 0.9579, 0.8161, 0.7369], ["Hf", 0.8162, 0.0183, 0.931], ["O", 0.3612, 0.2649, 0.8241], ["Hf", 0.9131, 0.7244, 0.8508], ["O", 0.4885, 0.5066, 0.9571], ["O", 0.7048, 0.877, 0.8131], ["O", 0.7521, 0.7932, 0.7582], ["O", 0.7612, 0.3936, 0.7916], ["Pr", 0.1934, 0.5974, 0.753], ["O", 0.1913, 0.3227, 0.7127], ["O", 0.4349, 0.0873, 0.8817], ["Hf", 0.803, 0.0718, 0.8041], ["O", 0.5087, 0.9134, 0.8508], ["Pr", 0.6417, 0.8002, 0.8648], ["O", 0.5225, 0.3661, 0.8972], ["Pr", 0.2894, 0.8165, 0.6839], ["O", 0.1697, 0.3135, 0.6524], ["O", 0.4869, 0.9841, 0.9593], ["O", 0.1785, 0.8711, 0.6499], ["O", 0.2487, 0.3441, 0.8711], ["O", 0.838, 0.5221, 0.9142], ["Hf", 0.5543, 0.3138, 0.8038], ["O", 0.3329, 0.663, 0.9584], ["O", 0.8626, 0.6925, 0.9608], ["O", 0.4781, 0.6476, 0.7117], ["O", 0.7976, 0.1625, 0.8418], ["O", 0.4911, 0.9873, 0.6512], ["Pr", 0.7203, 0.2848, 0.7441], ["O", 0.8288, 0.8666, 0.9074], ["Hf", 0.0702, 0.2348, 0.7476], ["Pr", 0.2686, 0.8085, 0.8613], ["O", 0.1605, 0.9181, 0.9625], ["O", 0.4828, 0.1686, 0.7742], ["O", 0.5335, 0.6196, 0.833], ["O", 0.9985, 0.6468, 0.7607], ["O", 0.6597, 0.8537, 0.9569], ["Pr", 0.6853, 0.6306, 0.9288], ["O", 0.9934, 0.1233, 0.7894], ["O", 0.2242, 0.5824, 0.855], ["O", 0.1517, 0.6003, 0.7043], ["O", 0.3784, 0.6728, 0.652], ["O", 0.9761, 0.3375, 0.7409], ["Pr", 0.5736, 0.8625, 0.7437], ["O", 0.3482, 0.8454, 0.7411], ["O", 0.9636, 0.0143, 0.961], ["O", 0.9787, 0.0496, 0.7136], ["Hf", 0.6157, 0.103, 0.8676], ["Pr", 0.4958, 0.1675, 0.9307], ["Hf", 0.0256, 0.9961, 0.8864], ["O", 0.5486, 0.5168, 0.6519], ["Hf", 0.8666, 0.3692, 0.9353], ["O", 0.1864, 0.9359, 0.7087], ["Pr", 0.7503, 0.4898, 0.6779], ["Hf", 0.4669, 0.8227, 0.9326], ["O", 0.7769, 0.7547, 0.6899], ["Pr", 0.0366, 0.3855, 0.6842], ["Hf", 0.3381, 0.035, 0.7405]]}, "definitions": "The barrier for holes is the channel's valence edge less the insulator's, and that for electrons is the insulator's conduction edge less the channel's. By our own rule, the glass's valence edge passes over one filled level for every 20 anions, which in oxides usually puts it 0.2 to 0.7 eV under the highest, and with nitrogen can put it further. Its conduction edge passes over up to as many empty levels that are spread over fewer than ten atoms.", "run_times": ["r²SCAN and HSE06 on the channel's crystal in our DFT code (4 atoms): 11 s on 16 vCPUs (Intel Xeon).", "melt, quench and vibrations of the glass with PET-MAD, 6 runs (99 atoms): 1,685 to 2,152 s each on 4 vCPUs (AMD EPYC).", "r²SCAN relaxation of the glass in our DFT code, 6 runs (99 atoms): 180 to 931 s each on 16 vCPUs (AMD EPYC, Intel Xeon).", "levels of the glass in our DFT code, once with HSE06 and twice with dielectric-dependent PBE0, 6 runs (99 atoms): 366 to 1,686 s each on 16 vCPUs (AMD EPYC, Intel Xeon).", "melt and quench of the insulator on the channel with PET-MAD, 10 runs (276 atoms): 1,252 to 3,711 s each on 16 vCPUs (AMD EPYC).", "r²SCAN relaxation of the stack in our DFT code, 10 runs (366 atoms): 561 to 1,647 s each on 16 vCPUs (AMD EPYC, Intel Xeon)."]}